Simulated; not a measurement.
{"formula": "AuGeTe", "space_group": "Pmn2_1", "property": "one free layer's structure and bands, and the energy to peel it off the crystal", "method": {"name": "r²SCAN+rVV10", "program": "dft", "known_error": "In our tests its exfoliation energies lay within the wide scatter of measurements for three crystals and 35% under the one measurement for a fourth, and of gapless layers only graphene has been compared, whose work function it put 0.3 eV too low."}, "notes": ["The layer's values leave out spin–orbit coupling.", "The shortest contact between the crystal's layers is Te–Te.", "The layer was relaxed with about 14 Å of vacuum between its images, keeping its symmetry, and wasn't tested for distortions or unstable vibrations. Its cell is converged to about 0.3% by its stress, with any steps made between relaxations in fixed cells.", "The space group and the ground state are the bulk crystal's, as are the sizes of the errors in the later notes, though their warnings about the method hold for the layer too."], "values": {"exfoliation_energy_meV_per_Å2": 23.4, "exfoliation_energy_meV_per_atom": 71, "layer_band_gap_eV": 0.0, "layer_states_at_fermi_level_per_eV_per_atom": 0.29, "layer_work_function_eV": 4.74, "layer_magnetic_order": "none", "layer_thickness_between_outermost_nuclei_Å": 5.75, "layer_strain_when_freed_percent": {"least": -0.9, "greatest": -0.3}, "layer_spacing_in_the_crystal_Å": 8.39, "shortest_contact_between_layers_Å": 4.03}, "structure": {"free_layer": {"layer_group_in_its_standard_setting": "pm2_1n", "cell": {"a": 4.154, "b": 4.352, "gamma": 90.0}, "columns": ["element", "x", "y", "height_Å"], "atoms": [["Au", 0.0, 0.1005, -1.574], ["Au", 0.5, 0.6005, 1.574], ["Ge", 0.5, 0.4017, -0.902], ["Ge", 0.0, 0.9017, 0.902], ["Te", 0.5, 0.8137, -2.873], ["Te", 0.0, 0.3137, 2.873]], "relaxed_in": "r²SCAN+rVV10"}, "bulk_crystal": {"cell": {"a": 4.167, "b": 8.389, "c": 4.39}, "sites": [["Au", "2a", 0, 0.1867, 0], ["Ge", "2a", 0, 0.892, 0.2027], ["Te", "2a", 0, 0.659, 0.7854]], "relaxed_in": "r²SCAN+rVV10", "starting_structure": "a calculated one from the Alexandria database"}}, "ground_state": {"method": "r²SCAN+rVV10", "program": "dft", "energy_above_hull_meV_per_atom": 38, "magnetic_order": "none"}, "run_times": {"this_property": ["r²SCAN+rVV10 single point, 7 runs (6 atoms): from 24 s (169 k-points, cell with vacuum) to 2.1 min (169 k-points, spin-polarised, cell with vacuum) on 4 vCPUs, summing to 7.9 min.", "r²SCAN+rVV10 relaxation in a fixed cell, 4 runs (6 atoms, 169 k-points, cell with vacuum): from 43 s (4 steps) to 54 s (5 steps) on 4 vCPUs (Intel Xeon), summing to 3.3 min.", "r²SCAN+rVV10 single point with band energies (6 atoms, 169 k-points, bands at 156 k-points, cell with vacuum): 16 s on 16 vCPUs (AMD EPYC).", "Together these used 49 vCPU-minutes."]}}